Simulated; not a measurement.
{"formula": "InAlN2", "space_group": "I-42d", "property": "Seebeck coefficient against doping and temperature", "of": {"carriers": "holes"}, "method": {"name": "Boltzmann equation at a constant relaxation time, on r²SCAN's bands with spin–orbit coupling", "program": "The DFT code and BoltzTraP2 26.3.1"}, "notes": ["BoltzTraP2 interpolated the bands from 192 k-points that symmetry leaves distinct, and misses further points near the edges by about 2 meV.", "Each mass is that of one parabolic band with as many holes and the same conductivity or Seebeck coefficient.", "The values without an axis are for grains of all orientations side by side.", "While one sign of carrier conducts, the coefficient depends on how the relaxation time changes with energy, and not on its length. The second set of values has scattering in proportion to the density of states, which in doped crystals missed measurements by more, nearly always falling short, and sometimes had the wrong sign.", "Doping only moves the Fermi level in the static crystal's bands, which is crude at 10²¹ per cm³. Phonon drag and polarons are left out, and whether the crystal can be so doped or so heated isn't calculated.", "The remaining notes are on the crystal's structure and ground state.", "The gap in r²SCAN is typically 20 to 30% too narrow, by our tests."], "caution": "Some of these results are doubtful; see the notes after them.", "structure": {"cell": {"a": 4.707, "c": 9.184}, "sites": [["In", "4a", 0, 0, 0], ["Al", "4b", 0, 0, 0.5], ["N", "8d", 0.2985, 0.25, 0.125]], "relaxed_in": "r²SCAN", "starting_structure": "a calculated one from the Alexandria database"}, "values": {"net_doping_per_cm3": [1e+18, 1e+19, 1e+20, 1e+21], "seebeck_coefficient_microvolt_per_K": {"300 K": [585, 392, 229, 116], "600 K": [756, 559, 366, 196], "900 K": [830, 632, 435, 248]}, "seebeck_coefficient_with_scattering_by_density_of_states_microvolt_per_K": {"300 K": [436, 244, 90, 37], "600 K": [600, 403, 216, 84], "900 K": [698, 500, 306, 141]}, "seebeck_coefficient_by_axis_microvolt_per_K": {"a": {"300 K": [614, 419, 243, 117], "600 K": [765, 568, 373, 200], "900 K": [836, 638, 440, 252]}, "c": {"300 K": [550, 358, 208, 116], "600 K": [741, 544, 353, 190], "900 K": [820, 622, 425, 239]}}, "conductivity_over_relaxation_time_1e18_per_ohm_m_s": {"300 K": [0.024, 0.24, 2.2, 19], "600 K": [0.018, 0.18, 1.8, 16], "900 K": [0.015, 0.15, 1.5, 14]}, "conductivity_over_relaxation_time_by_axis_1e18_per_ohm_m_s": {"a": {"300 K": [0.02, 0.2, 2.0, 18], "600 K": [0.017, 0.17, 1.7, 16], "900 K": [0.014, 0.14, 1.4, 14]}, "c": {"300 K": [0.033, 0.32, 2.6, 20], "600 K": [0.021, 0.2, 2.0, 17], "900 K": [0.016, 0.16, 1.6, 14]}}, "fermi_level_below_the_valence_band_top_eV": {"300 K": [-0.1, -0.03, 0.03, 0.13], "600 K": [-0.29, -0.17, -0.04, 0.1], "900 K": [-0.51, -0.33, -0.15, 0.04]}, "conductivity_mass_in_electron_masses": {"300 K": [1.2, 1.2, 1.3, 1.5], "600 K": [1.5, 1.5, 1.6, 1.7], "900 K": [1.9, 1.9, 1.9, 2.0]}, "seebeck_mass_in_electron_masses": {"300 K": [2.0, 2.1, 2.6, 4.3], "600 K": [3.8, 3.8, 4.0, 4.7], "900 K": [4.5, 4.5, 4.6, 4.8]}, "highest_power_factor_over_relaxation_time_1e10_W_per_m_K2_s": {"300 K": 25, "600 K": 63, "900 K": 85}, "doping_at_that_power_factor_per_cm3": {"300 K": 1e+21, "600 K": 1e+21, "900 K": 1e+21}, "seebeck_coefficient_at_that_power_factor_microvolt_per_K": {"300 K": 116, "600 K": 196, "900 K": 248}, "gap_of_these_bands_eV": 1.81}, "ground_state": {"method": "r²SCAN", "program": "dft", "energy_above_hull_meV_per_atom": 35, "magnetic_order": "none"}, "notes_on_the_results": {"notes": ["The bands have a gap of 1.81 eV, against a gap of 1.81 eV without spin–orbit coupling.", "Within 0.3 eV of their top, the valence bands have maxima at Γ (one valley) and at Γ (one valley, shared by 2 bands, 0.13 eV lower).", "The highest power factor is sought among the dopings of 10¹⁷ to 10²¹ per cm³ that give the coefficient the carriers' own sign, and leave the Fermi level within 0.5 eV of the gap. At 300, 600 and 900 K it is still rising at one of those limits.", "The remaining notes are on the crystal's structure and ground state.", "Another structure of this formula, one from the Materials Project in space group Pna2_1, lies 22 meV per atom below the crystal."], "on_the_method": {"known_error": "In our only tests with gaps over 1 eV in r²SCAN, on three oxides and TiCoSb, whose gaps reach 2.2 eV, it fell short of all 14 measured coefficients, typically by a third."}}, "run_times": {"this_property": ["r²SCAN+SOC single point with band energies, 3 runs (8 atoms, 5×5×5 k-mesh): from 7 s (bands at 48 k-points) to 16 s (bands at 128 k-points) on 16 vCPUs (AMD EPYC), summing to 32 s.", "BoltzTraP2, band interpolation and Boltzmann transport (8 atoms, 14 bands, 192 irreducible k-points): 11 s on 4 vCPUs (AMD EPYC).", "BoltzTraP2, band interpolation and search for valleys (8 atoms, 14 bands, 192 irreducible k-points): 5 s on 4 vCPUs (AMD EPYC).", "Together these used 9.6 vCPU-minutes."]}}